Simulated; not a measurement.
{"step": "Al(CH3)* + H* → Al* + CH4*", "face": "NiAl(100)", "about": "Part of a network of reactions for the thermal atomic layer deposition of NiAl on itself. The slab was cut from the crystal at rev-vdW-DF2's lattice (a = 2.881 Å), and is 8.6 Å thick, with its lowest 57% of atoms held and Al outermost. In rev-vdW-DF2 its surface energy is 26% above that of the lowest face that was tried, (110), at chemical potentials midway between those of the film's equilibria with its two neighbouring solids. In rev-vdW-DF2's tests of this slab with Cl, CO and an adatom, a finer k-mesh than the energies' moved an energy of adsorption by up to 0.02 eV (1.4%), a wider cell (where the site was the same) by 0.007 eV (0.4%), and more held layers by 0.03 eV (1.9%), where the percentages are of those energies' mean size.", "method": "Plane-wave PAW DFT in our DFT code. rev-vdW-DF2 made the structures and vibrations, from starts that learned potentials proposed, and r²SCAN+rVV10, optB88-vdW and RPBE are single points on those structures. optB88-vdW is close kin to rev-vdW-DF2, so their agreement shows little, and RPBE has no dispersion, so it binds large fragments too weakly. A star marks what is adsorbed. Each fragment is alone in its cell on a clean face, where a film that grows is crowded and rough. Energies are electronic, with no zero-point energy unless they say so. The slab is Al48Ni36, with its lowest 48 atoms held, in a cell of 1.00 nm² by 27.5 Å, with a dipole correction. Its k-mesh is 2×2 shifted for structures and 3×3 shifted for energies, which are extrapolated from a Gaussian smearing of 0.2 eV. Each energy had a search for lower electronic states. rev-vdW-DF2's also tested for a magnet, and the other methods have spin only where it found one. Wavenumbers are with the slab held still, so by the reduced mass the stretch of a bond to one of its atoms is too low, by up to about half where that atom is much the lighter. Reactants and products are each at their lowest found, and apart, from runs that aren't among those timed here. Atoms count as bonded within 1.22 times the sum of their covalent radii plus 0.1 Å, and hollows of different stacking aren't told apart.", "search": "The learned potential PET-MAD began 18 scans and 40 guesses with the bonds half made, and refined the lowest, which it also tried at 24 other places. Another learned potential climbed from 32 copies of the lowest tops. DFT tried 3 of the lowest paths, and a lower one may exist. Moves between sites and conformers are taken to be faster than the step. One calculator jumped between all these structures, which is the likely cause of any warning on its trajectory's energy.", "known_errors": ["Against 15 barriers of small molecules on Ru, Rh, Ir and NiAl, derived from measurements (three are those of functionals that match molecular beams, one of them RPBE), the mean absolute error was 0.41 eV (46% of the mean size) in rev-vdW-DF2, 0.50 (55%) in r²SCAN+rVV10, 0.35 (39%) in optB88-vdW and 0.16 (18%) in RPBE. On average rev-vdW-DF2 put the 7 from the gas 0.56 eV (77%) too low, the 5 splittings on the surface 0.29 eV (31%) too low and the 3 recombinations 0.28 eV (22%) too high. In rev-vdW-DF2, 29 differences between them of over 0.2 eV (0.87 on average) were 58% off, and 86% had the right sign. So rev-vdW-DF2 missed our pass mark (0.2 eV and 25%, with differences under 50% off and 85% right in sign). RPBE met it. Trends between faces are barely tested. No measured case had a halogen, a precursor or a large ligand, or was on Mo or a silicide.", "In all 26 whole reactions that were checked against tabulated enthalpies (of metal halides, carbonyls and RuO₄), all four methods put the way from the gaseous precursor to the film too far uphill, by a mean 1.6 to 1.9 eV a molecule (47% to 57% of the mean size). Their spread doesn't show this error, and how it's shared among the steps is unknown.", "A random 162 steps were searched again on PET-MAD alone, about three times as hard and from another seed. In rev-vdW-DF2 its top was over 0.1 eV lower (about 14% of a typical barrier) in 24, and that much higher in 11. Only 10 of the lower ones were converged saddles that lead to the products, and those were at most 0.5 eV lower.", "As a test of the program alone, VASP made r²SCAN+rVV10 single points on the same structures for 1099 steps of smaller fragments without spin. Its barriers differed from our DFT code's by a mean 0.004 eV (0.6% of their mean size), and by at most 0.03."], "outcome": "The top is a saddle that was converged on DFT's forces, with a negative curvature along its mode. DFT relaxations from its two sides gave the structures before and after it. Those could stop at 0.05 eV/Å, so either may be a shelf and no true minimum.", "top_above_the_reactants_eV": {"rev-vdW-DF2": 1.9, "r²SCAN+rVV10": 1.92, "optB88-vdW": 2.03, "RPBE": 1.97, "range": "0.13 eV, 7% of their mean size (0.13 eV without RPBE)"}, "reaction_energy_eV": {"rev-vdW-DF2": 0.44, "r²SCAN+rVV10": 0.47, "optB88-vdW": 0.5, "RPBE": 0.41, "range": "0.09 eV, 20% of their mean size (0.06 eV without RPBE)", "signs": "agree"}, "rates": {"about": "By transition-state theory, at kT/h over the highest in free energy of the top and the two sides, with no tunnelling, diffusion or count of equivalent paths. Where two fragments meet, a constant is per site, and is to be multiplied by both coverages. The adsorbate's atoms vibrate harmonically on a rigid slab, with imaginary modes and those under 50 cm⁻¹ raised to that, which understates the entropy of what is loosely bound.", "°C": [200, 300, 400], "forward": {"rev-vdW-DF2_zero_point_change_to_the_top_eV": -0.03, "rev-vdW-DF2_prefactor_over_the_top_at_300_°C_per_s": "4.8e+12", "log10_rate_constant_per_s": {"rev-vdW-DF2": [-7.3, -3.8, -1.3], "r²SCAN+rVV10": [-7.5, -4.0, -1.5], "optB88-vdW": [-8.6, -4.9, -2.3], "RPBE": [-8.0, -4.4, -1.8], "range": [1.3, 1.1, 1.0], "range_without_RPBE": [1.3, 1.1, 1.0]}}, "backward": {"rev-vdW-DF2_zero_point_change_to_the_top_eV": -0.14, "rev-vdW-DF2_prefactor_over_the_top_at_300_°C_per_s": "9.2e+10", "log10_rate_constant_per_s": {"rev-vdW-DF2": [-3.1, -0.7, 1.1], "r²SCAN+rVV10": [-3.0, -0.6, 1.2], "optB88-vdW": [-3.8, -1.2, 0.6], "RPBE": [-4.1, -1.5, 0.4], "range": [1.1, 0.9, 0.8], "range_without_RPBE": [0.8, 0.6, 0.6]}}}, "in_rev-vdW-DF2": {"apart": {"Al(CH3)*": "Al to 4 Al", "H*": "H to 1 Al", "Al*": "Al to 4 Al", "CH4*": "no bond to the slab"}, "along_the_path": {"before": {"eV_against_the_top_on_the_structures_mesh": -1.62, "parting_Al1–C2_Å": 1.98, "forming_C2–H6_Å": 2.92, "bonded": "Al to 4 Al; H to 1 Al"}, "top": {"eV_against_the_top_on_the_structures_mesh": 0.0, "parting_Al1–C2_Å": 2.18, "forming_C2–H6_Å": 1.52, "bonded": "Al to 4 Al"}, "after": {"eV_against_the_top_on_the_structures_mesh": -1.41, "parting_Al1–C2_Å": 3.66, "forming_C2–H6_Å": 1.1, "bonded": "Al to 4 Al"}}, "at_the_top": {"bonds_to_the_slab_Å": {"Al1–Al(s)": [2.64, 2.65, 2.66, 2.66]}, "own_bonds_Å": {"Al1–C2": 2.18, "C2–H3": 1.1, "C2–H4": 1.1, "C2–H5": 1.1, "Al1–H6": 1.72}, "bader_charge_e": -0.35, "bader_charges_e": {"Al1": 0.49, "C2": -0.48, "H3": 0.03, "H4": 0.03, "H5": 0.04, "H6": -0.47}, "work_function_eV": {"clean": 4.22, "with_it": 3.85}, "largest_move_of_a_slab_atom_Å": 0.18, "wavenumbers_cm-1": "1396i 35 68 103 172 204 220 424 444 762 834 1132 1354 1396 1593 2921 2999 3037", "structure_Å": "Al1 0.00 0.00 1.77; C2 0.20 -1.13 3.62; H3 1.11 -0.67 4.04; H4 -0.71 -0.74 4.10; H5 0.24 -2.21 3.84; H6 0.29 -1.64 2.20; Al(s) -0.40 1.95 0.00; Al(s) -1.97 -0.42 0.05; Al(s) 0.39 -2.01 0.08; Al(s) 1.97 0.36 0.06"}}, "run_times": ["a search for a fragment's poses with the learned potential PET-MAD (89 atoms): 158 s on 16 vCPUs (AMD EPYC).", "a search for a step's saddles with the learned potential PET-MAD (90 atoms): 2,679 s on 16 vCPUs (Intel Xeon).", "rev-vdW-DF2 search for a saddle and its ends in our DFT code, with the learned potential PET-MAD choosing the steps, 2 runs (90 atoms): 655 to 1,134 s each on 16 vCPUs (Intel Xeon).", "rev-vdW-DF2 relaxation of a slab in our DFT code (84 atoms): 53 s on 16 vCPUs (Intel Xeon).", "rev-vdW-DF2 single point on a slab in our DFT code, with a search for lower electronic states, 3 runs (84 to 90 atoms): 37 to 857 s each on 16 vCPUs (AMD EPYC, Intel Xeon).", "r²SCAN+rVV10 single point on a slab in our DFT code, with a search for lower electronic states, 2 runs (84 to 90 atoms): 130 to 285 s each on 16 vCPUs (AMD EPYC, Intel Xeon).", "optB88-vdW single point on a slab in our DFT code, with a search for lower electronic states, 2 runs (84 to 90 atoms): 62 to 73 s each on 16 vCPUs (AMD EPYC, Intel Xeon).", "RPBE single point on a slab in our DFT code, with a search for lower electronic states, 2 runs (84 to 90 atoms): 34 to 44 s each on 16 vCPUs (AMD EPYC, Intel Xeon).", "searches for saddles and their ends with a learned potential, and not DFT (90 atoms): 8 s on one shared H100.", "rev-vdW-DF2 force constants of an adsorbate by finite differences in our DFT code (90 atoms): 682 s on 16 vCPUs (AMD EPYC)."]}